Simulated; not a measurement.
{"formula": "SbXeF7", "space_group": "P2_1/c", "property": "band gap", "method": {"name": "HSE06, without phonons or spin–orbit coupling, but for the values that name the coupling", "program": "dft", "known_error": "In our tests on crystals of molecules or rare-gas atoms, HSE06's gap was 2 to 4.6 eV narrower than our G₀W₀'s and 3.8 narrower than one measured band gap, though 0.3 above one edge of absorption."}, "notes": ["The change that spin–orbit coupling makes to the gap is from HSE06 made self-consistent with it.", "HSE06's band edges weren't searched for again with the coupling, so its gap with that may really be narrower."], "caution": "The crystal's structure or ground state is in some doubt; see the notes after the results.", "structure": {"cell": {"a": 5.123, "b": 11.201, "c": 10.611, "beta": 96.4}, "sites": [["Sb", "4e", 0.0913, 0.0078, 0.2627], ["Xe", "4e", 0.465, 0.7313, 0.9759], ["F", "4e", 0.0188, 0.6324, 0.1365], ["F", "4e", 0.0864, 0.5684, 0.3873], ["F", "4e", 0.189, 0.0875, 0.6962], ["F", "4e", 0.2299, 0.6258, 0.6864], ["F", "4e", 0.2877, 0.5515, 0.9253], ["F", "4e", 0.3748, 0.1191, 0.9762], ["F", "4e", 0.3961, 0.0971, 0.2433]], "relaxed_in": "r²SCAN+rVV10", "starting_structure": "a measured one from the Crystallography Open Database"}, "values": {"band_gap_eV": 4.69, "gap_type": "direct", "valence_top_at": "Γ", "conduction_bottom_at": "Γ", "least_direct_gap_eV": 4.69, "band_gap_with_spin_orbit_eV": 4.47, "least_direct_gap_with_spin_orbit_eV": 4.47}, "ground_state": {"method": "r²SCAN+rVV10", "program": "dft", "energy_above_hull_meV_per_atom": 0, "band_gap_eV": 3.42, "band_gap_with_spin_orbit_eV": 3.23, "magnetic_order": "none"}, "notes_on_the_results": {"notes": ["The remaining notes are on the crystal's structure and ground state.", "The ground state's band edges weren't searched for again with spin–orbit coupling, so its gap with that may be too wide."]}, "run_times": {"this_property": ["HSE06 single point with band energies (36 atoms, 12 k-points, bands at 6 k-points): 32 s on 32 vCPUs (Intel Xeon).", "HSE06 single point with band energies (36 atoms, 8 k-points, bands at 1 k-point): 32 s on 16 vCPUs (Intel Xeon).", "HSE06+SOC single point with band energies (36 atoms, 8 k-points, bands at 1 k-point): 3.1 min on 32 vCPUs (Intel Xeon).", "Together these used 2.1 vCPU-hours."]}}